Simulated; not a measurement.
{"formula": "Ba2HgS5", "space_group": "Pnma", "property": "an insulator's optical gap, which is its quasiparticle gap less the exciton's binding", "method": {"name": "G₀W₀ with the Bethe–Salpeter equation, starting from the crystal as relaxed in r²SCAN+rVV10", "program": "dft", "as_run": ["Optical gap by G₀W₀ and the Bethe–Salpeter equation, in the DFT code, from r²SCAN's states on its structure from r²SCAN+rVV10. Spin–orbit coupling, phonons and the ions' screening are left out."], "by_quantity": ["optical gap: G₀W₀ and the Bethe–Salpeter equation, for the lowest exciton, which may be dark or indirect"], "in_general": "The lowest singlet exciton's binding energy is taken off G₀W₀'s gap from r²SCAN, which copper can make 1 eV too low. Spin–orbit coupling, phonons and the ions' screening are left out. The result missed 45 measured optical gaps above 3 eV by 0.4 eV on average, against HSE06's 0.8. It was 0.3 eV too high in d⁰ and f⁰ oxides under 5 eV, probably partly because our basis is incomplete, and averaged 0.3 too low above 5 eV. The DFT code calculates the quasiparticle levels and solves the equation. Our own scripts extrapolate both in k-points and basis, subtract the binding from the gap, and use the Wannier–Mott formula for an exciton that is too wide.", "caveats": ["No parameter was fitted to measurement, but r²SCAN is G₀W₀'s usual start here because it came nearest to measured gaps in tests, which may have included this crystal."]}, "notes": ["Optical gap by G₀W₀ and the Bethe–Salpeter equation, in the DFT code, from r²SCAN's states on its structure from r²SCAN+rVV10. Spin–orbit coupling, phonons and the ions' screening are left out."], "structure": {"cell": {"a": 12.203, "b": 8.611, "c": 8.334}, "sites": [["Ba", "8d", 0.1878, 0.0067, 0.1431], ["Hg", "4c", 0.4915, 0.25, 0.9845], ["S", "4c", 0.1771, 0.25, 0.4448], ["S", "4c", 0.3056, 0.25, 0.9097], ["S", "4c", 0.4725, 0.25, 0.4296], ["S", "8d", 0.068, 0.5499, 0.8024]], "relaxed_in": "r²SCAN+rVV10", "starting_structure": "a measured one from the Crystallography Open Database"}, "values": {"optical_gap_by_G₀W₀_and_the_Bethe–Salpeter_equation_in_eV": 2.64, "energy_of_the_lowest_direct_exciton_by_G₀W₀_and_the_Bethe–Salpeter_equation_in_eV": 2.65, "excess_of_the_least_direct_gap_over_the_band_gap_by_G₀W₀_before_the_exciton_in_eV": 0.02, "binding_energy_of_the_exciton_that_the_optical_gap_counts_in_eV": 0.62, "band_gap_by_G₀W₀_before_the_exciton_in_eV": 3.26, "is_found_to_have_a_dark_or_weak_lowest_exciton_with_no_bright_line_within_0.4_eV_(counted_as_no_if_its_brightness_isn't_calculated)": true}, "notes_on_the_results": {"notes": ["Band gap by G₀W₀: 3.26 eV, indirect, from the zone-boundary point k = (0, 0, 0.5) to a point near k = (0, 0, 0.4). At their nearest, the two edges' k-points lie 0.08 Å⁻¹ apart. The least direct gap is 3.27 eV, at the zone-boundary point k = (0, 0, 0.5). Here k is in the reciprocal axes of the conventional cell.", "On r²SCAN's bands, all moved by one shift, the equation binds the lowest singlet exciton by 0.65 eV below the least direct gap, with an electronic permittivity of 4.54 in the random-phase approximation, after numerical corrections to the 0.62 and 0.62 eV that meshes of 12 and 24 k-points give. On G₀W₀'s own levels, by a run on a coarse mesh, that becomes 0.62 eV.", "The lowest singlet is dark, with an oscillator strength under 0.0001 per nm³. It sets the optical gap all the same, since it can still absorb a little, by itself or with a phonon. No bright line lies below the direct gap.", "Optical gap: 2.64 eV, with a numerical error of about 0.07 eV. The binding energy is taken off the band gap, which lies a little under the least direct one.", "Spin–orbit coupling changes r²SCAN's gap by under 0.02 eV, which isn't included."], "on_the_method": {"uncertainty_of_the_calculation": {"optical gap": "0.07 eV"}}}, "run_times": {"this_calculation": ["G₀W₀@r²SCAN quasiparticle energies with their ground state, 2 runs (32 atoms): 68 s (4 k-points, 2,128 bands, 100 eV screening cutoff) and 92 s (1 k-point, 4,354 bands, 165 eV screening cutoff) on 16 vCPUs (AMD EPYC).", "G₀W₀@r²SCAN quasiparticle energies with their ground state, 2 runs (32 atoms): 2.1 min (8 k-points, 2,128 bands, 100 eV screening cutoff) and 4.3 min (1 k-point, 8,476 bands, 260 eV screening cutoff) on 60 vCPUs (AMD EPYC).", "G₀W₀@r²SCAN quasiparticle energies with their ground state, 2 runs (32 atoms, 1 k-point): 67 s (2,128 bands, 100 eV screening cutoff) and 79 s (2,279 bands, 105 eV screening cutoff) on 4 vCPUs (Intel Xeon).", "r²SCAN+rVV10 single point with band energies (32 atoms, 18 k-points, bands at 1 k-point): 10 s on 16 vCPUs (Intel Xeon).", "r²SCAN single point (32 atoms, 18 k-points): 36 s on 4 vCPUs (Intel Xeon).", "r²SCAN single point (32 atoms, 75 k-points): 15 s on 16 vCPUs (AMD EPYC).", "r²SCAN single point with band energies, 6 runs (32 atoms): from 10 s (18 k-points, bands at 10 k-points) to 36 s (75 k-points, bands at 53 k-points) on 16 vCPUs, summing to 2.2 min.", "r²SCAN single point with band energies (32 atoms, 18 k-points, bands at 1 k-point): 32 s on 4 vCPUs (Intel Xeon).", "r²SCAN DFPT permittivity and Born charges with their ground state (32 atoms, 36 k-points, 4×4×4 k-mesh for the field's response in a reduced basis): 6.7 min on 16 vCPUs (AMD EPYC).", "BSE@r²SCAN singlet and triplet excitons with their ground state and RPA screening, 4 runs (32 atoms, 32 valence and 12 conduction bands, 703 empty bands in the screening, 50 eV screening cutoff): from 2.1 min (8 k-points) to 14 min (24 k-points) on 16 vCPUs, summing to 25 min.", "BSE@r²SCAN singlet and triplet excitons with their ground state and RPA screening (32 atoms, 8 k-points, 74 valence and 47 conduction bands, 2,295 empty bands in the screening, 110 eV screening cutoff): 11 min on 32 vCPUs (AMD EPYC).", "BSE@G₀W₀@r²SCAN singlet exciton with its quasiparticle energies and ground state (32 atoms, 12 k-points, 32 valence and 12 conduction bands, 1,988 empty bands in the screening, 100 eV screening cutoff): 89 min on 16 vCPUs (Intel Xeon).", "r²SCAN+SOC single point with band energies (32 atoms, 18 k-points, with a search for the band edges over many further k-points): 51 s on 16 vCPUs (AMD EPYC).", "Together these used 46 vCPU-hours."]}}